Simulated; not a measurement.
{"formula": "HfNb2Si2", "space_group": "P4/mbm", "property": "Bader charges", "method": {"name": "r²SCAN, with Bader's analysis of the density", "program": "our DFT code", "known_error": "In our tests on over 100 crystals, our DFT code's and VASP's mean charges of an element differed by 0.01 e in the median, and by about 0.3 e at most, in perchlorates, where our DFT code's match a calculation with all the electrons."}, "notes": ["A Bader charge is not an oxidation state: in a salt it's usually smaller, and in an alloy it also counts how the atoms share the space.", "Our own script averages the atoms' charges, and gives any maximum of the density on a bond between two like atoms of a non-metal or metalloid to those atoms.", "Electrons between the atoms, as in an electride, count as an atom's unless the density has a maximum there.", "The values leave out spin–orbit coupling."], "values": {"mean_charges_e": {"Hf": 1.2, "Nb": 0.66, "Si": -1.26}, "mean_basin_volumes_Å3": {"Hf": 14.9, "Nb": 15.9, "Si": 17.7}}, "structure": {"cell": {"a": 6.849, "c": 3.497}, "sites": [["Hf", "2a", 0, 0, 0], ["Nb", "4h", 0.1712, 0.6712, 0.5], ["Si", "4g", 0.3753, 0.8753, 0]], "relaxed_in": "r²SCAN", "starting_structure": "a calculated one from the Open Quantum Materials Database"}, "ground_state": {"method": "r²SCAN", "program": "our DFT code", "energy_above_hull_meV_per_atom": 10, "magnetic_order": "none"}, "run_times": {"this_property": ["Our DFT code, r²SCAN single point with Bader charges (10 atoms, 500 k-points): 35 s on 4 vCPUs (AMD EPYC)."]}}